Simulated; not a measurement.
{"formula": "TlSe", "space_group": "I4/mcm", "property": "sound speeds, the Debye temperature, and rough estimates of the thermal conductivity", "method": {"name": "Christoffel's equation for sound, starting from the crystal as relaxed in OFR2", "program": "VASP 6.6.1", "run_in": "OFR2", "by_quantity": ["Debye temperature, longitudinal speed of sound, transverse speed of sound: OFR2, from the elastic constants"], "in_general": "The elastic constants, from strained cells in the ground state's own method, give the speeds and the Debye temperature. Cahill's model gives the conductivity of a glass, and Slack's formula a rough one for the crystal, with no scattering calculated and the anharmonicity guessed from Poisson's ratio. In our test on 51 measured crystals, with r²SCAN's elastic constants, Slack's was typically off by a factor of 2.6, either way. The ground state's own program gives the stresses. Our own scripts fit the elastic constants to them, and apply the published formulas."}, "values": {"longitudinal_sound_speed_of_a_polycrystal_in_km/s": 2.37, "shear_sound_speed_of_a_polycrystal_in_km/s": 1.27, "Debye_mean_of_the_sound_speeds_in_km/s": 1.4, "highest_sound_speed_in_any_direction_in_km/s": 2.89, "lowest_sound_speed_in_any_direction_in_km/s": 1.17, "acoustic_impedance_of_a_polycrystal_in_MRayl": 19.9, "Debye_temperature_from_the_elastic_constants_in_K": 138, "least_lattice_thermal_conductivity_at_300_K_by_Cahill's_model_in_W/(m_K)": 0.29, "lattice_thermal_conductivity_at_300_K_by_Slack's_formula_in_W/(m_K)": 0.9}, "structure": {"cell": {"a": 7.997, "c": 7.009}, "sites": [["Tl", "4a", 0, 0, 0.25], ["Tl", "4b", 0, 0.5, 0.25], ["Se", "8h", 0.1809, 0.6809, 0]], "relaxed_in": "OFR2", "starting_structure": "a measured one from the Crystallography Open Database"}, "notes_on_the_results": {"notes": ["Sound, from the elastic constants by VASP's OFR2: in a polycrystal 2.37 km/s lengthwise and 1.27 in shear, from a bulk modulus of 29.3 GPa, a shear modulus of 13.5 GPa and a density of 8.40 g/cm³. Its acoustic impedance is 19.9 MRayl.", "The three waves' speeds in km/s are 2.30, 1.21 and 1.17 along a; 2.89, 1.17 and 1.17 along c. Over all directions they range from 1.17 to 2.89.", "Debye temperature: 138 K, from a mean speed of 1.40 km/s, which is over the single crystal's directions and weights the slowest waves most.", "Cahill's model gives 0.29 W/(m K) at 300 K for the conductivity that its lattice would have as a glass, which is roughly the least that it could have.", "Slack's formula gives 0.92 W/(m K) at 300 K, for 8 atoms in the primitive cell and a Grüneisen parameter of 1.77, which is only guessed from Poisson's ratio, 0.30. No scattering of phonons was calculated."]}, "run_times": {"this_calculation": ["The learned potential PET-OMat, finite-difference Hessian to precondition DFT's relaxation, 4 runs (8 atoms): 11 to 13 s each on 4 vCPUs (Intel Xeon), summing to 47 s.", "VASP, OFR2 relaxation in a fixed cell for the elastic constants, 4 runs (8 atoms, 10×10×10 k-mesh): from 4.4 min (3 steps) to 14 min (4 steps) on 32 vCPUs, summing to 36 min.", "Together these used 19 vCPU-hours."]}}